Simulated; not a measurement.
{"formula": "Y2ScRu", "space_group": "Pnma", "property": "orbital make-up of the electronic states", "method": {"name": "r²SCAN, with Löwdin's projections of the states", "program": "our DFT code", "known_error": "In our tests on 61 crystals, our DFT code and VASP agreed within 0.05 eV on a centre and 1 point on a share nine times in ten, but another choice of orbitals often changes a share by 10 to 60% of itself, and typically moves a centre by 0.1 eV, or by 0.3 for an early metal's d and 0.7 for a metal's p."}, "notes": ["Our DFT code projects the states on free atoms' orbitals, made orthogonal by Löwdin's method, and our own script averages over energy, so counts and shares are approximate.", "A shell's centre is the mean energy of the middle 80% of its filled states, over all its element's atoms, and its marks are the means around their 10% and 90% points. Its count includes its share of the bonds, so a formally empty shell has one too.", "Energies are from the Fermi level, and states are counted down to −12 eV, or −17 for Y 4d and Sc 3d. A shell may have gaps between its marks, so its centre is a mean and needn't be a level. Weight in a distant band can pull a mark far out, and the centre too.", "Densities of states are of both spins, and are converged to about 5%, except beside narrow peaks and in dips. Those at the Fermi level are averaged over about 0.1 eV, so beside a steep edge they take in its tail.", "The rest of the states lies in shells that aren't named, such as most elements' outer s, or in no orbital, as between the atoms. Most metals' empty p shells aren't projected on, so their neighbours' counts and shares take in part of that weight.", "The d shells of Y and Sc are wide enough to take in part of the neighbours' states, so their weight in the filled states and at the Fermi level can be too high."], "structure": {"cell": {"a": 7.099, "b": 9.05, "c": 6.243}, "sites": [["Y", "8d", 0.1786, 0.0636, 0.1755], ["Sc", "4c", 0.0493, 0.25, 0.6372], ["Ru", "4c", 0.3838, 0.25, 0.4911]], "relaxed_in": "r²SCAN", "starting_structure": "a calculated one from the Alexandria database"}, "values": {"filled_shells": {"Y 4d": {"electrons_per_atom": 2.0, "centre_eV": -1.68, "lower_mark_eV": -2.9, "upper_mark_eV": -0.3}, "Sc 3d": {"electrons_per_atom": 1.7, "centre_eV": -1.61, "lower_mark_eV": -2.8, "upper_mark_eV": -0.3}, "Ru 4d": {"electrons_per_atom": 7.6, "centre_eV": -2.2, "lower_mark_eV": -2.8, "upper_mark_eV": -1.5}}, "states_at_the_fermi_level_per_eV_per_atom": 0.55, "mean_states_per_eV_per_atom_in_ranges_from_the_fermi_level": {"−1.5 to 0 eV": 0.66, "−0.3 to 0 eV": 0.64, "0 to 0.3 eV": 0.82, "0 to 1.5 eV": 1.17}, "shares_at_the_fermi_level_percent": {"Y 4d": 47, "Sc 3d": 26, "Ru 4d": 9, "the rest": 18}, "states_at_the_fermi_level_per_eV_per_atom_of_its_element": {"Y 4d": 0.52, "Sc 3d": 0.56, "Ru 4d": 0.19}}, "ground_state": {"method": "r²SCAN", "program": "our DFT code", "energy_above_hull_meV_per_atom": 21, "magnetic_order": "none"}, "notes_on_the_results": {"notes": ["Within 1.5 eV of the Fermi level the density of states, per eV and atom and averaged over about 0.1 eV, is highest (1.51) at +1.20 eV. Within 1.5 eV of the Fermi level it is lowest (0.49) at −0.85 eV."]}, "run_times": {"this_property": ["Our DFT code, r²SCAN single point with density of states (16 atoms, 120 k-points, 880-point k-mesh for the density of states): 64 s on 16 vCPUs (AMD EPYC)."]}}